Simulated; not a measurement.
{"formula": "SrNi9Zn4", "space_group": "I4/mcm", "property": "magnetic ground state among collinear orders", "method": {"name": "r²SCAN", "program": "dft", "known_error": "On metals of V to Ni other than oxides and halides in our tests, it told rightly whether a magnet has a net moment or is an antiferromagnet in 82 of 96, made strong magnets' net moments 14% too large on average, and gave moments to 13 of 22 that have no magnetic order. Its competing phases and elements may have used any of our builds. Put on one zero, their energies agreed within 0.13 meV per atom in nine of ten, but about one magnetic run in fifty ended in another state."}, "notes": ["The moments are spins alone, and a site's is that within a sphere whose radius is about 0.4 of its atom's shortest bond.", "A label such as Ni1 counts that element's sites, in the structure's order.", "Moments that are too large can reverse the polarisation's sign, as they do in iron.", "In our tests r²SCAN made most magnetic metals' net moments too large, a few by over half. A weak moment can be several times too large, and even a large one may not be real."], "caution": "Some of these results are doubtful; see the notes after them.", "structure": {"cell": {"a": 8.006, "c": 11.475}, "sites": [["Sr", "4a", 0, 0, 0.25], ["Ni", "4d", 0, 0.5, 0], ["Ni", "16k", 0.0634, 0.205, 0], ["Ni", "16l", 0.111, 0.611, 0.3243], ["Zn", "16l", 0.1819, 0.6819, 0.1213]], "relaxed_in": "r²SCAN", "starting_structure": "a calculated one from the Alexandria database"}, "values": {"magnetic_order": "ferromagnetic", "kind_of_order_is_decided_in_this_method": false, "net_moment_μB_per_formula_unit": 2.03, "magnetisation_T": 0.13, "site_moments_μB": {"Ni1": 0.2, "Ni2": 0.29, "Ni3": 0.27}, "spin_polarisation_at_fermi_level_percent": -48, "list_of_orders": [{"order": "parallel spins", "energy_meV_per_magnetic_atom": 0}, {"order": "spins opposed in all of the Ni3–Ni3 pairs at 3.58 Å and none of the Ni1–Ni1 pairs at 5.74 Å (0.3 μB on only 5/9 of the Ni)", "energy_meV_per_magnetic_atom": 3.6}, {"order": "no moments", "energy_meV_per_magnetic_atom": 5.1}]}, "ground_state": {"method": "r²SCAN", "program": "dft", "energy_above_hull_meV_per_atom": 0}, "notes_on_the_results": {"notes": ["By their coarse meshes of k-points, the list's energies can be several meV off.", "The polarisation is averaged over about 0.1 eV, and is negative since it favours the minority spin.", "The magnetic order is undecided, since the lowest states are too close to rank with confidence. One of them has opposed spins and no net moment, and the values are for another. DFT often gives a metal weak moments that the real one lacks, so this one's may not be real.", "This is the lowest state found from 74 collinear starts. The list's distances and energies, per Ni, are from rougher runs with fewer k-points, on the structure relaxed from parallel spins. With the two compared states relaxed and with the full k-points, the best other state lies 2.6 meV per Ni higher. The list leaves out further states, from +6.3 up."]}}